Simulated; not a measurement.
{"formula": "InRhO3", "space_group": "Pnma", "property": "band gap", "method": {"name": "HSE06, without phonons or spin–orbit coupling, but for the values that name the coupling", "program": "dft"}, "notes": ["The remaining notes are on the crystal's structure and ground state.", "A real form can lie above another if it is made at high pressure or temperature. DFT can also misrank two forms, as r²SCAN puts rutile above anatase, and hcp Co above bcc."], "caution": "The crystal's structure or ground state is in some doubt; see the notes after the results.", "values": {"band_gap_eV": 2.19, "gap_type": "direct", "valence_top_at": "Γ", "conduction_bottom_at": "Γ", "least_direct_gap_eV": 2.19, "band_gap_with_spin_orbit_eV": 2.18}, "structure": {"cell": {"a": 5.435, "b": 7.729, "c": 5.255}, "sites": [["In", "4c", 0.0646, 0.25, 0.4744], ["Rh", "4a", 0, 0, 0], ["O", "4c", 0.431, 0.25, 0.6374], ["O", "8d", 0.1983, 0.5775, 0.695]], "relaxed_in": "r²SCAN", "starting_structure": "a calculated one from the Materials Project"}, "ground_state": {"method": "r²SCAN", "program": "dft", "energy_above_hull_meV_per_atom": 47, "band_gap_eV": 0.92, "magnetic_order": "none"}, "notes_on_the_results": {"notes": ["The gap with spin–orbit coupling is HSE06's, less the 0.01 eV that the coupling takes from the gap in r²SCAN on this structure.", "The remaining notes are on the crystal's structure and ground state.", "Another structure of this formula, one from the Materials Project in space group P2_1/c, lies 30 meV per atom below the crystal."], "on_the_method": {"known_error": "In our tests on 13 compounds of Ru, Rh or Os without moments, to which it gave under 2.3 eV, HSE06's gap was always wider than the measured one, by 0.35 eV on average."}}, "run_times": {"this_property": ["HSE06 single point with band energies (20 atoms, 64 k-points, bands at 2 k-points): 25 s on 16 vCPUs (AMD EPYC).", "r²SCAN+SOC single point with band energies (20 atoms, 72 k-points, with a search for the band edges over many further k-points): 10 s on 16 vCPUs (AMD EPYC).", "Together these used 9.3 vCPU-minutes.", "Of these, the runs added for a study of the band edges with spin–orbit coupling (methods run: r²SCAN+SOC) used 2.7 vCPU-minutes.", "A calculation may also rest on runs that weren't added for it."]}}